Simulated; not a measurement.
{"formula": "La2MgFeO6", "space_group": "C2/m", "property": "band gap", "method": {"name": "HSE06, without phonons or spin–orbit coupling", "program": "dft", "known_error": "In our tests on 44 magnetic insulators of 3d metals, HSE06 missed the measured gap, mostly an edge of absorption, by 0.7 eV on average, and was usually too wide."}, "notes": ["Those differ slightly, which adds to the error of any difference between the runs, and can by itself fail a check.", "Whether the gap is direct is judged in the zone of the magnetic cell, which is twice as large as the crystal's primitive cell and folds its bands.", "The remaining notes are on the crystal's structure and ground state.", "r²SCAN+U can choose the wrong magnetic order, or give one to a crystal that really has none."], "caution": "The crystal's structure or ground state is in some doubt; see the notes after the results.", "structure": {"cell": {"a": 9.619, "b": 5.406, "c": 5.503, "beta": 123.24}, "sites": [["La", "4i", 0.2472, 0, 0.7437], ["Mg", "2a", 0, 0, 0], ["Fe", "2d", 0, 0.5, 0.5], ["O", "4i", 0.2471, 0, 0.1685], ["O", "8j", 0.0422, 0.2588, 0.3063]], "relaxed_in": "r²SCAN+U (U = 2.5 eV on Fe)", "starting_structure": "a calculated one from the Materials Project"}, "values": {"band_gap_eV": 2.31, "gap_type": "indirect, but nearly direct", "least_direct_gap_eV": 2.33, "sizes_of_the_largest_moments_within_atomic_spheres_μB": {"Fe": 3.29, "O": 0.12}}, "ground_state": {"method": "r²SCAN+U", "program": "dft", "energy_above_hull_meV_per_atom": 15, "band_gap_eV": 1.11, "magnetic_order": "antiferromagnetic"}, "notes_on_the_results": {"notes": ["The remaining notes are on the crystal's structure and ground state.", "The crystal's relaxation began in space group R-3 with 10 atoms in the primitive cell, and didn't keep that symmetry.", "Against the structure on which the magnetic orders were first compared, the lowest one's relaxation strains the crystal by up to 3.6% and shifts atoms by up to 0.27 Å."]}, "run_times": {"this_property": ["HSE06 single point with band energies (20 atoms, 32 k-points, bands at 6 k-points, spin-polarised): 59 s on 16 vCPUs (Intel Xeon).", "PBEsol+U single point (20 atoms, 12 k-points, spin-polarised): 12 s on 4 vCPUs (Intel Xeon).", "PBEsol+U single point (20 atoms, 12 k-points, spin-polarised): 6 s on 16 vCPUs (Intel Xeon).", "PBEsol+U search for the lowest filling of the orbitals (20 atoms, 12 k-points, spin-polarised, light settings): 13 s on 4 vCPUs (Intel Xeon).", "HSE06 single point with band energies (20 atoms, 32 k-points, bands at 6 k-points, spin-polarised): 6.3 min on 16 vCPUs (Intel Xeon).", "Together these used 2.0 vCPU-hours."]}}